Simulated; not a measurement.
{"fragment": "Co(cyclo[CCHCHCHCH])", "formula": "CoC5H4", "face": "CoSi₂(111)", "about": "Part of a network of reactions for the thermal atomic layer deposition of CoSi2 on itself. The slab was cut from the crystal at rev-vdW-DF2's lattice (a = 5.349 Å), and is 10.7 Å thick, with its lowest 50% of atoms held and Si outermost. In rev-vdW-DF2 it had the lowest surface energy of 18 endings of 9 low-index faces that aren't polar, each in its smallest cell, at chemical potentials midway between those of the film's equilibria with its two neighbouring solids. In rev-vdW-DF2's tests of this slab with Cl, CO and an adatom, a finer k-mesh than the energies' moved an energy of adsorption by up to 0.02 eV (1.6%), a wider cell (where the site was the same) by 0.01 eV (1.2%), and more held layers by 0.09 eV (7.5%), where the percentages are of those energies' mean size.", "method": "Plane-wave PAW DFT. rev-vdW-DF2 made the structures and vibrations, from starts that learned potentials proposed, and r²SCAN+rVV10, optB88-vdW and RPBE are single points on those structures. optB88-vdW is close kin to rev-vdW-DF2, so their agreement shows little, and RPBE has no dispersion, so it binds large fragments too weakly. A star marks what is adsorbed. Each fragment is alone in its cell on a clean face, where a film that grows is crowded and rough. Energies are electronic, with no zero-point energy unless they say so. The slab is Co36Si72, with its lowest 54 atoms held, in a cell of 1.12 nm² by 27.5 Å, with a dipole correction. Its k-mesh is 2×2 shifted for structures and 3×3 shifted for energies, which are extrapolated from a Gaussian smearing of 0.2 eV. Each energy had a search for lower electronic states. rev-vdW-DF2's also tested for a magnet, and the other methods have spin only where it found one. Free molecules and solids were relaxed in rev-vdW-DF2 too, in cells and meshes of their own, and each method has one cutoff for them and the slab. Atoms count as bonded within 1.22 times the sum of their covalent radii plus 0.1 Å, and hollows of different stacking aren't told apart. Wavenumbers are with the slab held still, so by the reduced mass the stretch of a bond to one of its atoms is too low, by up to about half where that atom is much the lighter.", "search": "The learned potential PET-MAD relaxed 112 starts, which were made by docking it at random sites. It then tried 96 changes to the lowest. Another learned potential relaxed 144 more starts. DFT relaxed 3 of the proposed structures.", "known_errors": ["Against 9 binding energies of H, O and small molecules on Ru, Rh and Ir, derived from measurements, the mean absolute error was 0.33 eV (29% of the mean size) in rev-vdW-DF2, 0.49 (43%) in r²SCAN+rVV10, 0.33 (29%) in optB88-vdW and 0.29 (25%) in RPBE. In rev-vdW-DF2, all of them were too strong. RPBE's error is mostly that of NH₃ and two alkanes, which it binds too weakly or not at all. In rev-vdW-DF2, 7 differences between them of over 0.2 eV (0.61 on average) were 25% off, and 100% had the right sign. So rev-vdW-DF2 missed our pass mark (0.2 eV and 25%, with differences under 50% off and 85% right in sign). Trends between faces are barely tested. No measured case had a halogen, a precursor or a large ligand, or was on Mo or a compound.", "In all 26 whole reactions that were checked against tabulated enthalpies (of metal halides, carbonyls and RuO₄), all four methods put the way from the gaseous precursor to the film too far uphill, by a mean 1.6 to 1.9 eV a molecule (47% to 57% of the mean size). Their spread doesn't show this error, and how it's shared among the steps is unknown.", "A random 75 early fragments were searched again, about three times as hard and from another seed. In rev-vdW-DF2 that found a state over 0.1 eV lower (3% of a mean formation energy) in 6 of them, by at most 0.8 eV. The larger ones among them had had about 50 to 65 starts on PET-MAD, where later ones have 112."], "formation_energy_eV": {"reaction": "Co(solid) + 5 CH4(g) → Co(cyclo[CCHCHCHCH])* + 8 H2(g)", "rev-vdW-DF2": 4.91, "r²SCAN+rVV10": 5.61, "optB88-vdW": 5.02, "RPBE": 6.2, "range": "1.29 eV, 24% of their mean size (0.70 eV without RPBE)", "signs": "agree"}, "in_rev-vdW-DF2": {"bonded": "Co to 3 Co and 4 Si; C to 1 Si", "bonds_to_the_slab_Å": {"Co1–Si(s)": [2.38, 2.38, 2.5, 2.58], "Co1–Co(s)": [2.66, 2.67, 2.67], "C2–Si(s)": [1.9]}, "own_bonds_Å": {"Co1–C2": 2.02, "Co1–C3": 2.07, "C2–C3": 1.45, "Co1–C5": 2.13, "C3–C5": 1.43, "Co1–C7": 2.13, "C5–C7": 1.42, "Co1–C9": 2.07, "C2–C9": 1.45, "C7–C9": 1.43}, "bader_charge_e": -0.58, "bader_charges_e": {"Co1": 0.2, "C2": -0.7, "C3": -0.1, "C5": -0.09, "C7": -0.09, "C9": -0.1}, "work_function_eV": {"clean": 5.15, "with_it": 4.29}, "d_band_centre_of_the_bonded_atoms_when_clean_eV": -1.26, "largest_move_of_a_slab_atom_Å": 0.29, "poses_and_their_eV_above_it_on_the_structures_mesh": [["Co to 3 Co and 4 Si; C to 1 Si", 0.0], ["Co to 3 Co and 4 Si; C to 1 Co and 1 Si; C to 1 Si", 0.63], ["Co to 3 Co and 4 Si; C to 1 Co and 1 Si; C to 1 Si", 0.65]], "structure_Å": "Co1 0.00 0.00 0.96; C2 0.00 -1.75 1.97; C3 -1.15 -0.97 2.38; H4 -2.19 -1.26 2.25; C5 -0.71 0.27 2.95; H6 -1.35 1.06 3.33; C7 0.71 0.27 2.94; H8 1.36 1.06 3.33; C9 1.15 -0.97 2.38; H10 2.19 -1.27 2.24; Si(s) 0.00 -0.04 -1.54; Co(s) 0.00 2.10 -0.68; Co(s) 1.78 -1.15 -0.67; Co(s) -1.78 -1.16 -0.66; Si(s) -1.90 1.07 0.00; Si(s) 0.00 -2.47 0.21; Si(s) 1.90 1.07 0.00"}, "run_times": ["a search for a fragment's poses with the learned potential PET-MAD (118 atoms): 1,237 s on 16 vCPUs (AMD EPYC).", "relaxations with a learned potential, and not DFT (118 atoms): 29 s on one shared H100.", "rev-vdW-DF2 relaxation of a slab, 4 runs (108 to 118 atoms): 32 to 687 s each on 16 vCPUs (AMD EPYC).", "rev-vdW-DF2 single point on a slab, with a search for lower electronic states, 3 runs (108 to 118 atoms): 19 to 501 s each on 16 vCPUs (AMD EPYC).", "r²SCAN+rVV10 single point on a slab, with a search for lower electronic states, 2 runs (108 to 118 atoms): 115 to 239 s each on 16 vCPUs (AMD EPYC).", "optB88-vdW single point on a slab, with a search for lower electronic states, 2 runs (108 to 118 atoms): 45 to 56 s each on 16 vCPUs (AMD EPYC).", "RPBE single point on a slab, with a search for lower electronic states, 2 runs (108 to 118 atoms): 34 to 65 s each on 16 vCPUs (AMD EPYC).", "rev-vdW-DF2 force constants of an adsorbate by finite differences in the DFT code, 2 runs (118 atoms): 601 to 611 s each on 16 vCPUs (AMD EPYC)."]}